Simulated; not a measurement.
{"film": "amorphous Na₂Si₂O₅", "guest": "Co", "charge": "+2", "method": "Plane-wave PAW DFT in our DFT code, at Γ, in fixed periodic cells with one added atom of the guest. Many starts were proposed by a learned potential, and r²SCAN found every structure here, with a cutoff of 330 eV, coarse grids and a held total spin. Energies are single points at those structures, with a free spin and the program's search for lower electronic states, in r²SCAN, r²SCAN+rVV10 and PBEsol at 570 eV, and in HSE06 and DD-PBE0 at 510 eV. (The cutoffs are smooth, and the program's warnings quote their upper ends, 10% higher.) Another method may prefer another site, spin or path than r²SCAN's. DD-PBE0 is PBE0 with 1/ε∞ of exact exchange, here 0.44. A full shell with a wide gap was tested for a magnetic state only in r²SCAN. There is no spin–orbit coupling, and no thermal or zero-point term. A cell's highest filled and lowest empty Kohn–Sham levels are given where they lie at the guest, shifted for its images, which can put them outside the gap.", "cells": "The film is modelled by 6 periodic cells, with no surface, which were chosen from 8 for a low energy, a wide gap and few dangling bonds. First the learned potential PET-MAD-S 1.6 quenched them from the melt at a median rate of about 70 K/ps, with springs to keep hot anions from pairing. r²SCAN, in an earlier build of our DFT code, then aged each by keeping whichever of over 100 local disturbances lowered it, and r²SCAN+rVV10 relaxed it to zero stress. This record uses 2 of them.", "check_against_measurements": "This film and charge haven't been checked. In the method's main check, which it missed, singly charged ions' barriers in SiO₂ and As₂Se₃ were about a quarter too low. Six looser comparisons were from 56% too low to 31% too high, and four disputed or doubtful measurements were missed by factors of 2 to 9.", "known_errors": "Cells' barriers scatter by a median 21% of their mean. A missed chain leaves a barrier too high, and a missed site too low. Searched twice as hard from another seed, 11 barriers under 2.8 eV moved by a mean of 7% (37% at worst). Higher ones are usually too high: 11 moved by a mean of 12% (39% at worst), mostly downwards. The RPA, at r²SCAN's structures, differed from 113 full shells' barriers by a mean of 4%, and VASP's r²SCAN from 14 barriers by 1%. In cells four times as large, 9 barriers at charge +1 moved by a mean of 1.4%, and 3 other saddles weren't found again. Real films have rarer and deeper traps, and other defects, than a few small cells do.", "film_alone": {"atoms_in_a_cell": {"Na": 24, "O": 60, "Si": 24}, "density_g_per_cm3": 2.49, "r²SCAN_permittivity_at_Γ_as_a_median_of_three_cells": {"static": 5.92, "optical": 2.27}, "gap_at_Γ_eV": {"r²SCAN": 4.28, "r²SCAN+rVV10": 4.16, "PBEsol": 3.69, "HSE06": 5.36, "DD-PBE0": 8.0}}, "definitions": "A cell's barrier is the highest top on the lowest chain of hops found that takes the guest from its lowest site to a site at least 10 Å away, and counts from the lowest site. The search, in r²SCAN, pulled the guest from the low sites in many directions, ran elastic bands between some of them, converged the saddles that mattered, and relaxed to both sides of each. The other methods were run only at the first site and r²SCAN's one or two highest tops, so they can miss their own highest. It's that atom's own barrier, with no field and no other defect. The charge is the whole cell's, and the barrier has no correction for its images. The film's strain energy is that of its atoms as they stand, with the guest taken away, over the untouched film. Its lasting change compares the last site with the first, each emptied and relaxed. Two of the film's atoms count as bonded up to 0.33 Å over their covalent radii's sum, unless both are Si, Ge, B or P and they share two or more N, O or C neighbours. A bond is listed as broken or made only if their distance also changes by over 0.5 Å, and a metal's contacts with metals, Si or Ge aren't listed.", "this_charge's_mean_energy_over_the_stablest_at_mid-gap_eV": {"r²SCAN": 0.0, "HSE06": 0.0}, "mean_barrier_eV": {"r²SCAN": 2.59, "r²SCAN+rVV10": 2.56, "PBEsol": 2.53, "HSE06": 2.64, "DD-PBE0": 2.57}, "methods_spread_percent_of_r²SCAN's": 4, "methods_agree_on_the_cells'_order": false, "rates": {"about": "log₁₀ of the rate a second of such a move, from each method's mean barrier, with an assumed prefactor of 10¹³ a second, no field, and the film and the charge unchanged. An error of 0.2 eV is 1.5 powers of ten at 400 °C.", "100 °C": {"r²SCAN": -22.0, "r²SCAN+rVV10": -21.6, "PBEsol": -21.2, "HSE06": -22.7, "DD-PBE0": -21.7, "r²SCAN's_slowest_and_fastest_cells": [-22.3, -21.7]}, "400 °C": {"r²SCAN": -6.4, "r²SCAN+rVV10": -6.2, "PBEsol": -5.9, "HSE06": -6.8, "DD-PBE0": -6.2, "r²SCAN's_slowest_and_fastest_cells": [-6.6, -6.2]}}, "by_cell": {"cell 1": {"search": "12 paths that a learned potential proposed, 345 pulls and 15 bands met 223 sites and 69 converged saddles, in 18,435 force calls, of which the last 3,139 gained little or nothing.", "barrier_eV": {"r²SCAN": 2.61, "r²SCAN+rVV10": 2.59, "PBEsol": 2.54, "HSE06": 2.63, "DD-PBE0": 2.53}, "r²SCAN": {"lowest_site": {"film's_bonds_changed": {"broken": {"Na–O": 9}, "made": {"Na–O": 9}}, "neighbours_Å": "O 1.93, O 1.95, O 1.97, O 1.99", "guest's_Bader_charge_e": 1.31, "cell's_moment_μB": 3.0, "guest's_Hirshfeld_moment_μB": 2.62, "highest_filled_level": {"over_the_film's_valence_edge_eV": 0.06, "share_on_the_guest": 0.82}, "lowest_empty_level": {"over_the_film's_valence_edge_eV": 2.41, "share_on_the_guest": 0.84}, "film's_strain_energy_eV": 3.15, "atoms_within_3.6_Å_of_the_guest_xyz": "O -1.20 -1.12 -1.01; O 1.29 -1.30 0.68; O -1.31 0.68 1.31; O 1.30 1.05 -1.08; Si 1.32 -1.04 2.25; Si -1.69 -0.43 -2.36; Si 0.64 1.48 -2.48; Si -1.17 0.22 2.85; O -0.43 0.37 -3.07; O -0.21 -1.14 2.92; O 1.73 0.53 2.59; Na 3.12 -0.39 -0.43; Na 1.98 2.49 0.93; Na -2.11 -2.49 0.91; Na -1.55 2.98 1.00; O -0.27 2.82 -2.18; O -2.89 0.65 -2.00"}, "highest_top": {"distance_from_the_lowest_site_Å": 4.3, "film's_bonds_changed_since_then": {"broken": {"Na–O": 20}, "made": {"Na–O": 20}}, "neighbours_Å": "O 2.00, O 2.01, O 2.20, O 2.31, O 2.39, O 2.42, Na 2.74", "guest's_Bader_charge_e": 1.35, "cell's_moment_μB": 3.0, "guest's_Hirshfeld_moment_μB": 2.65, "highest_filled_level": {"over_the_film's_valence_edge_eV": -0.18, "share_on_the_guest": 0.78}, "lowest_empty_level": {"over_the_film's_valence_edge_eV": 1.87, "share_on_the_guest": 0.88}, "film's_strain_energy_eV": 5.01, "atoms_within_3.6_Å_of_the_guest_xyz": "O -1.74 0.93 0.36; O -0.58 -0.19 -1.91; O 0.82 -0.76 1.90; O 2.31 -0.01 -0.10; O -0.87 -2.22 0.03; O 0.70 1.80 1.46; Si 2.14 -1.18 0.96; Na -2.47 -0.87 -0.81; Na 1.60 0.23 -2.24; Si 0.51 0.74 2.63; Si -2.06 1.41 1.84; O 1.77 -2.55 0.17; Na -1.79 1.77 -1.84; O -1.14 0.61 2.97; Si 0.32 -3.25 -0.06; Na 2.30 2.37 -0.03; O 1.43 2.38 -2.06"}, "hops": [{"top_eV": 2.61, "neighbours_at_the_top_Å": "O 2.00, O 2.01, O 2.20, O 2.31, O 2.39, O 2.42, Na 2.74", "next_site_eV": 0.82, "neighbours_there_Å": "O 1.93, O 1.96, O 2.01, O 2.12", "guest_moves_Å": 4.5, "film's_largest_move_Å": 3.3, "lesser_sites_passed": 7}, {"top_eV": 1.82, "neighbours_at_the_top_Å": "O 1.89, O 1.94, O 1.96", "next_site_eV": 0.61, "neighbours_there_Å": "O 1.93, O 2.02, O 2.06, O 2.14, O 2.50, Na 3.10", "guest_moves_Å": 3.1, "film's_largest_move_Å": 3.1, "lesser_sites_passed": 3}, {"top_eV": 2.42, "top_is": "the highest point of a pull or a band, as no saddle converged", "neighbours_at_the_top_Å": "O 1.87, O 1.89, O 1.92, Na 2.93", "next_site_eV": 0.79, "neighbours_there_Å": "O 1.91, O 1.92, O 2.05, O 2.11", "guest_moves_Å": 2.1, "film's_largest_move_Å": 2.3, "lesser_sites_passed": 6}, {"top_eV": 1.58, "top_is": "the highest point of a pull or a band, as no saddle converged", "neighbours_at_the_top_Å": "O 1.93, O 2.00, O 2.02, O 2.24", "next_site_eV": 0.72, "neighbours_there_Å": "O 1.99, O 2.00, O 2.01, O 2.08", "guest_moves_Å": 1.0, "film's_largest_move_Å": 1.5}, {"top_eV": 1.73, "neighbours_at_the_top_Å": "O 1.88, O 1.88, O 2.14", "next_site_eV": 0.64, "neighbours_there_Å": "O 1.92, O 1.95, O 1.96, O 2.09", "guest_moves_Å": 5.3, "film's_largest_move_Å": 2.2, "lesser_sites_passed": 5}, {"top_eV": 1.34, "neighbours_at_the_top_Å": "O 1.89, O 1.92, O 2.01", "next_site_eV": 1.27, "neighbours_there_Å": "O 1.87, O 1.93, O 2.08, O 2.16", "guest_moves_Å": 2.2, "film's_largest_move_Å": 1.6, "lesser_sites_passed": 1}], "film's_bonds_changed_at_the_end": {"broken": {"Na–O": 20, "Si–O": 1}, "made": {"Na–O": 23, "Si–O": 1}}, "lasting_change_in_the_film_eV": 0.41}}, "cell 2": {"search": "13 paths that a learned potential proposed, 1059 pulls (5 of them drawing together atoms of the film that had lost a bond) and 24 bands met 444 sites and 128 converged saddles, in 44,604 force calls, of which the last 7,270 gained little or nothing. It had gone on from a lower site that was found after it first ended.", "barrier_eV": {"r²SCAN": 2.57, "r²SCAN+rVV10": 2.53, "PBEsol": 2.52, "HSE06": 2.65, "DD-PBE0": 2.62}, "r²SCAN": {"lowest_site": {"film's_bonds_changed": {"broken": {"Na–O": 30, "Si–O": 1}, "made": {"Na–O": 31, "Si–O": 1}}, "neighbours_Å": "O 1.94, O 1.97, O 1.98, O 2.00", "guest's_Bader_charge_e": 1.35, "cell's_moment_μB": 3.0, "guest's_Hirshfeld_moment_μB": 2.65, "highest_filled_level": {"over_the_film's_valence_edge_eV": 0.54, "share_on_the_guest": 0.81}, "lowest_empty_level": {"over_the_film's_valence_edge_eV": 2.77, "share_on_the_guest": 0.86}, "film's_strain_energy_eV": 3.88, "atoms_within_3.6_Å_of_the_guest_xyz": "O 0.52 1.70 0.78; O 1.23 -1.12 1.06; O 0.40 -0.29 -1.92; O -1.99 -0.01 -0.13; Si 0.00 -1.78 -2.42; Na -1.90 -2.31 0.45; Si 1.67 2.54 0.06; O -0.60 -2.78 -1.35; Na -0.69 1.76 -2.62; Si 1.33 -1.73 2.53; Na -2.38 0.37 2.33; O 1.33 2.67 -1.57; Si -3.25 0.40 -1.01; Na 1.94 -2.81 -0.60; Na 3.39 -0.05 0.75"}, "highest_top": {"distance_from_the_lowest_site_Å": 4.5, "film's_bonds_changed_since_then": {"broken": {"Na–O": 19}, "made": {"Na–O": 17}}, "neighbours_Å": "O 1.91, O 2.05, O 2.06, O 2.09", "guest's_Bader_charge_e": 1.39, "cell's_moment_μB": 3.0, "guest's_Hirshfeld_moment_μB": 2.68, "highest_filled_level": {"over_the_film's_valence_edge_eV": 0.04, "share_on_the_guest": 0.83}, "lowest_empty_level": {"over_the_film's_valence_edge_eV": 2.16, "share_on_the_guest": 0.87}, "film's_strain_energy_eV": 5.73, "atoms_within_3.6_Å_of_the_guest_xyz": "O 0.10 -1.01 -1.62; O 1.92 -0.38 0.61; O -0.10 0.90 1.84; O -2.04 -0.43 0.17; O 0.71 -2.61 0.97; O -0.99 2.70 -0.58; Na -2.00 -0.49 -2.13; Si 1.88 -1.63 1.62; Si -0.25 -0.29 2.99; O 1.83 2.09 -1.33; Si 0.67 -0.38 -2.98; Si -2.63 -1.05 1.49; O -1.45 -1.30 2.61; Si 0.81 2.24 2.32; O 1.12 -1.14 3.08; O 1.02 3.22 1.03; O 2.27 -0.04 -2.77"}, "hops": [{"top_eV": 0.94, "neighbours_at_the_top_Å": "O 1.83, O 1.89, O 1.95, Na 2.85, Na 3.10, Na 3.42", "next_site_eV": 0.42, "neighbours_there_Å": "O 1.92, O 1.94, O 1.98, O 1.99", "guest_moves_Å": 1.7, "film's_largest_move_Å": 1.5}, {"top_eV": 2.19, "top_is": "the highest point of a pull or a band, as no saddle converged", "neighbours_at_the_top_Å": "O 1.84, O 1.87, O 2.04, O 2.24", "next_site_eV": 0.51, "neighbours_there_Å": "O 1.91, O 1.94, O 1.97, O 2.11", "guest_moves_Å": 2.0, "film's_largest_move_Å": 4.2, "lesser_sites_passed": 6}, {"top_eV": 1.26, "neighbours_at_the_top_Å": "O 1.89, O 1.90, O 1.97, O 2.10", "next_site_eV": 0.85, "neighbours_there_Å": "O 1.90, O 1.92, O 1.99, O 2.10", "guest_moves_Å": 0.2, "film's_largest_move_Å": 2.4, "lesser_sites_passed": 1}, {"top_eV": 2.57, "neighbours_at_the_top_Å": "O 1.91, O 2.05, O 2.06, O 2.09", "next_site_eV": 1.62, "neighbours_there_Å": "O 1.88, O 1.97, O 2.05, O 2.25", "guest_moves_Å": 2.9, "film's_largest_move_Å": 3.4, "lesser_sites_passed": 1}, {"top_eV": 2.25, "top_is": "the highest point of a pull or a band, as no saddle converged", "neighbours_at_the_top_Å": "O 1.90, O 1.96, O 2.21", "next_site_eV": 1.06, "neighbours_there_Å": "O 1.83, O 1.88, O 1.98, Na 2.81, Na 3.22", "guest_moves_Å": 3.1, "film's_largest_move_Å": 3.0, "lesser_sites_passed": 4}, {"top_eV": 2.47, "neighbours_at_the_top_Å": "O 1.81, O 1.94, O 2.20", "next_site_eV": 2.22, "neighbours_there_Å": "O 1.77, O 1.88, O 2.08, Na 3.23", "guest_moves_Å": 2.5, "film's_largest_move_Å": 1.6, "lesser_sites_passed": 1}], "film's_bonds_changed_at_the_end": {"broken": {"Na–O": 10}, "made": {"Na–O": 11}}, "lasting_change_in_the_film_eV": 0.0}}}, "doubts": ["Some of these results are doubtful; see the notes after them."], "notes_on_the_results": {"doubts": ["In cell 2 the guest leaves the film damaged, so a lower way probably exists, which may be a collective one."]}, "run_times": ["further relaxations at one charge, in r²SCAN at the searches' cutoff, in our DFT code, 2 runs (109 atoms): 164 to 171 s each on one H100.", "a stretch of the search for hops, in r²SCAN at the searches' cutoff, in our DFT code, 10 runs (109 atoms): 136 to 4,236 s each on one H100.", "bands that could complete a lower chain, in r²SCAN at the searches' cutoff, in our DFT code, 3 runs (109 atoms): 96 to 140 s each on one H100.", "searches for saddles and their ends with a learned potential, and not DFT, 6 runs (109 atoms): 440 to 901 s each on one shared H100.", "saddles from proposed paths, in r²SCAN at the searches' cutoff, in our DFT code, 3 runs (109 atoms): 266 to 567 s each on one H100.", "single points in r²SCAN, with the search for lower states, in our DFT code, 9 runs (108 to 109 atoms): 95 to 1,400 s each on 8 vCPUs (AMD EPYC, AMD EPYC 9755, Intel Xeon 6975P-C).", "single points in r²SCAN, then r²SCAN+rVV10, then PBEsol, with the search for lower states, in our DFT code, 6 runs (109 atoms): 251 to 523 s each on 8 vCPUs (AMD EPYC, AMD EPYC 9755).", "single points in HSE06, then DD-PBE0, with the search for lower states, in our DFT code, 6 runs (109 atoms): 35 to 67 s each on one H100.", "relaxations of the film with the guest taken out, in r²SCAN at the searches' cutoff, in our DFT code, 3 runs (108 atoms): 198 to 1,017 s each on 4 vCPUs (AMD EPYC, AMD EPYC 9755, Intel Xeon)."]}